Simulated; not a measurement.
{"formula": "Bi2ScInO6", "space_group": "R3", "property": "refractive index and optical absorption", "method": {"name": "r²SCAN with spin–orbit coupling, by independent particles, with the shift that would give HSE06's gap without the coupling, and without excitons, local fields or phonons", "program": "dft", "known_error": "In our tests it missed 15 measured gaps of compounds of Tl, Pb or Bi by 0.4 eV on average, mostly too low, and eight refractive indices were 4% too high."}, "notes": ["Each transition is smeared by 0.1 eV, which limits how well an onset is placed.", "The remaining notes are on the crystal's structure and ground state.", "With spin–orbit coupling a gap in r²SCAN is usually too narrow, so it needn't be nearer the real one than the gap without."], "values": {"refractive_index_at_long_wavelengths": 2.25, "electronic_permittivity": 5.06, "refractive_index_at_589_nm": 2.35, "refractive_index_at_589_nm_by_polarisation": {"across c": 2.38, "along c": 2.29}, "birefringence_at_long_wavelengths": 0.068, "birefringence_at_589_nm": 0.088, "abbe_number": 16, "onset_of_direct_absorption_at_1_per_μm_eV": 3.97, "onset_above_band_gap_eV": 0.21, "onset_of_direct_absorption_at_10_per_μm_eV": 4.01, "direct_absorption_at_589_nm_per_μm": 0, "efficiency_of_an_ideal_solar_cell_0.5_μm_thick_by_direct_absorption_percent": 0.0}, "structure": {"cell": {"a": 5.806, "c": 14.532}, "sites": [["Bi", "3a", 0, 0, 0], ["Bi", "3a", 0, 0, 0.4999], ["Sc", "3a", 0, 0, 0.2148], ["In", "3a", 0, 0, 0.7156], ["O", "9b", 0.0962, 0.3575, 0.2755], ["O", "9b", 0.0968, 0.7286, 0.777]], "relaxed_in": "r²SCAN", "starting_structure": "a calculated one from the Alexandria database"}, "ground_state": {"method": "r²SCAN", "program": "dft", "energy_above_hull_meV_per_atom": 31, "magnetic_order": "none"}, "notes_on_the_results": {"notes": ["Every transition is moved up by 0.71 eV, which without the coupling would make the least direct gap 4.40 eV, as in HSE06. The coupling narrows r²SCAN's least direct gap by 0.43 eV, to 3.26 eV, which the shift makes 3.97 eV. It narrows r²SCAN's band gap by 0.40 eV, and the same change turns the 4.16 eV in HSE06 into 3.76 eV.", "Up to 11 eV, the mean ε₂, smoothed, has peaks of 5.6 at 4.4 eV, 7.5 at 5.9 eV and 6.8 at 7.5 eV.", "Without the coupling, by the same functional and shift, absorption would reach 1 per μm at 4.40 eV, which is 0.24 eV above its band gap of 4.16 eV; the index at 589 nm would be 2.34; the Abbe number would be 21.2; a film's efficiency would be 0.0%.", "The remaining notes are on the crystal's structure and ground state.", "Without spin–orbit coupling, a wide gap in r²SCAN of an oxide of Bi is typically within about 10% of the measured edge of absorption."]}, "run_times": {"this_property": ["r²SCAN single point (10 atoms, 4×4×4 k-mesh): 7 s on 4 vCPUs (AMD EPYC).", "HSE06 single point with band energies (10 atoms, 50 k-points, bands at 3 k-points): 23 s on 16 vCPUs (AMD EPYC).", "r²SCAN+SOC single point with band energies (10 atoms, 4×4×4 k-mesh, with a search for the band edges over many further k-points): 25 s on 16 vCPUs (AMD EPYC).", "r²SCAN+SOC single point with independent-particle optics (10 atoms, 98 k-points, 6,272-point k-mesh for the optics, 72 empty bands): 25 min on 16 vCPUs (AMD EPYC).", "r²SCAN single point with independent-particle optics (10 atoms, 98 k-points, 6,272-point k-mesh for the optics, 36 empty bands): 3.4 min on 16 vCPUs (AMD EPYC).", "r²SCAN single point with independent-particle optics (10 atoms, 5×5×5 k-mesh, 36 empty bands): 4.3 min on 4 vCPUs (AMD EPYC).", "Together these used 8.0 vCPU-hours."]}}